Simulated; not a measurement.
{"formula": "Hf6Co5Cu", "space_group": "Immm", "property": "magnetic ground state among collinear orders", "method": {"name": "r²SCAN", "program": "dft", "known_error": "On metals of V to Ni other than oxides and halides in our tests, it told rightly whether a magnet has a net moment or is an antiferromagnet in 82 of 96, made strong magnets' net moments 14% too large on average, and gave moments to 13 of 22 that have no magnetic order. Its competing phases and elements may have used any of our builds. Put on one zero, their energies agreed within 0.13 meV per atom in nine of ten, but about one magnetic run in fifty ended in another state."}, "notes": ["The moments are spins alone, and a site's is that within a sphere whose radius is about 0.4 of its atom's shortest bond.", "A label such as Hf1 counts that element's sites, in the structure's order.", "The values with spin–orbit coupling rest on a further run, with no atom moved and the spins started along c. All the others leave it out.", "The polarisation is averaged over about 0.1 eV.", "Moments that are too large can reverse the polarisation's sign, as they do in iron.", "r²SCAN puts the magnetic metals Cr, Fe and Co too low in energy beside many of their compounds, so one that has been made can seem unstable, most of all where that element is among its competing phases.", "In our tests r²SCAN made most magnetic metals' net moments too large, a few by over half. A weak moment can be several times too large, and even a large one may not be real."], "caution": "Some of these results are doubtful; see the notes after them.", "values": {"magnetic_order": "ferromagnetic", "kind_of_order_is_decided_in_this_method": true, "net_moment_μB_per_formula_unit": 4.21, "magnetisation_T": 0.25, "site_moments_μB": {"Hf1": -0.22, "Hf2": -0.2, "Co1": 1.44, "Co2": 1.45, "Co3": 1.44, "Cu": -0.08}, "spin_polarisation_at_fermi_level_percent": 42, "with_spin_orbit": {"sizes_of_spin_moments_μB": {"Hf": 0.2, "Co": 1.44}, "net_spin_moment_μB_per_formula_unit": 4.25}, "without_it_on_the_same_k_points": {"sizes_of_spin_moments_μB": {"Hf": 0.2, "Co": 1.44}, "net_spin_moment_μB_per_formula_unit": 4.22}, "list_of_orders": [{"order": "parallel spins", "energy_meV_per_magnetic_atom": 0}, {"order": "spins opposed in 1/4 of the Co2–Co3 pairs at 3.18 Å, none of the Co1–Co2 pairs at 3.18 Å and 2/7 of the Co3–Co3 pairs at 4.50 Å", "energy_meV_per_magnetic_atom": 36}, {"order": "spins opposed in 1/4 of the Co2–Co3 pairs at 3.18 Å, none of the Co1–Co2 pairs at 3.18 Å and 3/7 of the Co3–Co3 pairs at 4.50 Å", "energy_meV_per_magnetic_atom": 46}, {"order": "spins opposed in all of the Co2–Co3 pairs at 3.18 Å, none of the Co1–Co2 pairs at 3.18 Å and none of the Co3–Co3 pairs at 4.50 Å", "energy_meV_per_magnetic_atom": 120}]}, "structure": {"cell": {"a": 4.498, "b": 6.354, "c": 13.491}, "sites": [["Hf", "4g", 0, 0.2478, 0], ["Hf", "8l", 0, 0.2508, 0.3325], ["Co", "2b", 0, 0.5, 0.5], ["Co", "4i", 0, 0, 0.1666], ["Co", "4j", 0.5, 0, 0.3334], ["Cu", "2c", 0.5, 0.5, 0]], "relaxed_in": "r²SCAN", "starting_structure": "a calculated one from the Alexandria database"}, "ground_state": {"method": "r²SCAN", "program": "dft", "energy_above_hull_meV_per_atom": 22}, "notes_on_the_results": {"notes": ["By their coarse meshes of k-points, the list's energies can be several meV off.", "This is the lowest state found from 23 collinear starts. The list's distances and energies, per Co, are from rougher runs with fewer k-points, on the structure relaxed from parallel spins. With the two compared states relaxed and with the full k-points, the best other state of short period (spins opposed in 1/4 of the Co2–Co3 pairs at 3.18 Å, none of Co1–Co2 at 3.18 Å and 3/7 of Co3–Co3 at 4.50 Å) lies 39 meV per Co higher. An order that turns over less often, as with two layers up and two down, or unevenly, as with one spin in four, lies closer to parallel spins, at +28 meV per Co with the full k-points, but isn't counted as the best other state. The list leaves out further states, from +71 up."]}}